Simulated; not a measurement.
{"formula": "YCu2ScO2Se2", "space_group": "P4mm", "property": "dielectric response", "method": {"name": "r²SCAN perturbation theory, at 0 K", "program": "dft"}, "notes": ["In our tests on crystals that have gaps under 1.5 eV and no Pb or Bi, the electronic permittivity was up to 40% off.", "Our six compounds of Cu had electronic permittivities 15 to 38% too high.", "The indices and the reflectance, at normal incidence, hold well below the gap and above the vibrations, and the polarisability is by Clausius and Mossotti's relation. A single permittivity is a mean over directions, and the single index and the reflectance follow from the mean electronic permittivity. The principal indices are listed lowest first, and the birefringence is their spread.", "Tensors have x along a and y in the plane of a and b, and a Born tensor is that of the atom at its site's listed position, with a row for each direction of the field. An element's sites are numbered in the structure's order.", "The listed frequencies are harmonic, at Γ and transverse, with each degenerate set given once. Stability away from Γ wasn't calculated.", "The remaining notes are on the crystal's structure and ground state.", "r²SCAN puts Cu's and Ag's filled d levels too high, so such a compound's gap is typically 0.6 to 1.1 eV too narrow, and can close."], "caution": "Some of these results are doubtful; see the notes after them.", "structure": {"cell": {"a": 3.777, "c": 8.738}, "sites": [["Y", "1a", 0, 0, 0], ["Cu", "2c", 0.5, 0, 0.3764], ["Sc", "1b", 0.5, 0.5, 0.7583], ["O", "2c", 0.5, 0, 0.8634], ["Se", "1a", 0, 0, 0.5595], ["Se", "1b", 0.5, 0.5, 0.1841]], "relaxed_in": "r²SCAN", "starting_structure": "a calculated one from the Open Quantum Materials Database"}, "values": {"static_permittivity": 28.4, "electronic_permittivity": 7.84, "ionic_permittivity": 20.5, "refractive_index": 2.8, "principal_refractive_indices": [2.671, 2.861, 2.861], "birefringence": 0.191, "reflectance_below_the_gap": 0.224, "electronic_polarisability_Å3_per_formula_unit": 20.7, "static_permittivity_tensor": [[34.4, 0, 0], [0, 34.4, 0], [0, 0, 16.2]], "electronic_permittivity_tensor": [[8.19, 0, 0], [0, 8.19, 0], [0, 0, 7.13]], "born_charges_e": [{"site": "Y", "mean": 4.39, "tensor": [[4.18, 0, 0], [0, 4.18, 0], [0, 0, 4.82]]}, {"site": "Cu", "mean": 0.86, "tensor": [[0.97, 0, 0], [0, 0.9, 0], [0, 0, 0.69]]}, {"site": "Sc", "mean": 4.76, "tensor": [[4.98, 0, 0], [0, 4.98, 0], [0, 0, 4.32]]}, {"site": "O", "mean": -3.19, "tensor": [[-2.8, 0, 0], [0, -3.32, 0], [0, 0, -3.46]]}, {"site": "Se1", "mean": -2.21, "tensor": [[-2.5, 0, 0], [0, -2.5, 0], [0, 0, -1.63]]}, {"site": "Se2", "mean": -2.26, "tensor": [[-2.42, 0, 0], [0, -2.42, 0], [0, 0, -1.96]]}], "infrared_active_frequencies_cm-1": [45, 85, 107, 113, 157, 169, 179, 188, 286, 366, 490, 543], "permittivity_that_each_adds": [6.18, 2.02, 5.73, 0.54, 0.02, 1.42, 0.13, 0.03, 0.0, 3.41, 1.04, 0.0], "other_optical_frequencies_cm-1": [95, 356], "highest_polar_longitudinal_frequency_cm-1": 594}, "ground_state": {"method": "r²SCAN", "program": "dft", "energy_above_hull_meV_per_atom": 52, "magnetic_order": "none"}, "notes_on_the_results": {"notes": ["Of the 20.5 that the ions add to the mean permittivity, 6.18 comes from the vibration at 45 cm⁻¹ (kinetic energy 35% Cu, 24% Y, 20% Sc and 13% Se), 5.73 from that at 107 cm⁻¹ (62% Se, 25% Cu and 10% Sc) and 3.41 from that at 366 cm⁻¹ (83% O). The polar vibrations' mean frequency, weighted by what each adds and taken over inverse squares, is 72 cm⁻¹.", "The lowest optical vibration's kinetic energy is 35% Cu, 24% Y, 20% Sc and 13% Se, and the highest one's 99% O.", "In this method a strain lowers the structure's energy, so it is mechanically unstable, and these values are for it undistorted."], "on_the_method": {"known_error": "In our tests against measurements, in r²SCAN, electronic permittivities over 5, in transition metals' compounds, were typically 16% too high (12 crystals), and static ones from 20 to 40 were 16% off (20, mostly measured at room temperature)."}}, "run_times": {"this_property": ["r²SCAN DFPT Γ-point phonons, permittivity and Born charges with their ground state (8 atoms, 147 k-points, further k-points of its own for the field's response): 36 s on 16 vCPUs (AMD EPYC).", "r²SCAN DFPT Γ-point phonons with their ground state (8 atoms, 486 k-points): 30 s on 16 vCPUs (AMD EPYC).", "Together these used 18 vCPU-minutes."]}}